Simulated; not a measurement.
{"material": "amorphous Ga₀.₆Sr₀.₄O₁.₃ on GaN", "family": "amorphous insulators on GaN and silicon carbide", "design": {"channel": "GaN", "host": "Ga", "guest": "Sr", "share": 0.4, "nitrogen": 0}, "what": "band alignment of amorphous Ga₀.₆Sr₀.₄O₁.₃ on GaN(0001)", "method": "The line-up is the mean of 10 stacks in r²SCAN, and the insulator's edges are the median of 6 vibrating cells in dielectric-dependent PBE0. All were quenched with the learned potential PET-MAD. The channel's edges are HSE06's, with spin–orbit coupling. The code is our DFT code, but for the channel's lattice and spin–orbit shift and the permittivity, which are VASP's. The interfaces are abrupt, with no interlayer. A stack has a gap if r²SCAN gives it over 0.3 eV at its one k-point. The others are averaged in, and the barriers are unsound if they are the majority. The optical permittivity is from r²SCAN in VASP.", "check_against_measurements": {"summary": "Barriers for holes were compared with 18 photoemission values from three groups, mostly of simple oxides on GaN. A change of insulator within one group's values was 0.63 eV off, against 1.03 eV for predicting no change, but among the metal oxides alone it was hardly better than predicting no change. Barriers for electrons failed the same check (1.6 eV off, no better than no change), and oxynitrides, the interface's own dipole and the other properties are unchecked.", "properties": {"barrier for holes": {"bar": "missed, with an error in a change of 0.63 eV, where 0.5 was allowed and predicting no change gives 1.03", "least_change_taken_as_resolved": "0.65 eV"}}, "failed": {"barrier for electrons": "an error in a change of 1.63 eV, against a bar of 0.50 and 1.60 for predicting no change"}}, "known_limit": "Against 12 measured cases on GaN and SiC, ten of this method's conduction edges were within about 0.8 eV, as often high as low. MgO's was about 3 eV too low, and that of an oxide of Al and Ti 1.5 eV too high. So a change in the barrier for electrons between insulators was no better than predicting none.", "caveats": ["By our own rule, a cell is partly crystallised if its cations' strongest Bragg peak is over half a perfect crystal's. Glassy ones have 0.15 to 0.4 of it, and some lie between.", "The hybrid's gaps of these glasses can miss those of real films by about 2 eV either way. Silica's is 9.9 eV against a measured 8.9 (Afanas'ev and Stesmans, 2000), and MgO's barriers on GaN are 2.3 eV for holes and 0.1 for electrons, against a measured 1.2 and 2.8 (Supardan and colleagues, 2019)."], "against_photoemission": "This very pair wasn't compared. In the check's Ga₂O₃ on GaN, the insulator's conduction edge over the channel's valence edge is 0.38 eV below one group's measured value, and the barrier for holes is within 0.1 eV of one group's measured value. This design may miss by another amount.", "percent_of_stacks_with_a_gap": 100.0, "channel_gap_ev": 3.154, "values": {"electron_barrier_ev": 0.824, "hole_barrier_ev": 1.033, "insulator_gap_ev": 5.011, "density_g_cm3": 4.605, "optical_permittivity": 3.148}, "standard_errors_of_sampling": {"electron_barrier_ev": 0.118, "hole_barrier_ev": 0.148, "insulator_gap_ev": 0.115, "density_g_cm3": 0.045, "optical_permittivity": 0.019}, "partly_crystallised_but_counted_with_the_rest": {"stacks": "0 of 10", "cells_of_the_glass": "0 of 6"}, "definitions": "The barrier for holes is the channel's valence edge less the insulator's, and that for electrons is the insulator's conduction edge less the channel's. By our own rule, the glass's valence edge passes over one filled level for every 20 anions, which in oxides usually puts it 0.2 to 0.7 eV under the highest, and with nitrogen can put it further. Its conduction edge passes over up to as many empty levels that are spread over fewer than ten atoms.", "run_times": ["r²SCAN and HSE06 on the channel's crystal in our DFT code (4 atoms): 11 s on 16 vCPUs (Intel Xeon).", "melt, quench and vibrations of the glass with PET-MAD, 6 runs (115 atoms): 1,985 to 2,246 s each on 4 vCPUs (AMD EPYC).", "r²SCAN relaxation of the glass in our DFT code, 6 runs (115 atoms): 296 to 980 s each on 16 vCPUs (AMD EPYC, Intel Xeon).", "levels of the glass in our DFT code, once with HSE06 and twice with dielectric-dependent PBE0, 6 runs (115 atoms): 406 to 691 s each on 16 vCPUs (AMD EPYC, Intel Xeon).", "melt and quench of the insulator on the channel with PET-MAD, 10 runs (292 atoms): 521 to 1,755 s each on 16 vCPUs (AMD EPYC, Intel Xeon).", "r²SCAN relaxation of the stack in our DFT code, 10 runs (382 atoms): 406 to 912 s each on 16 vCPUs (Intel Xeon)."]}